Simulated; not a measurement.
{"formula": "YAsP4", "space_group": "P2_1/m", "property": "surface energy and band edges", "of": {"face": "(1 0 0)", "termination": "Y, with As at 1.22 Å beneath it as cut"}, "method": {"name": "r²SCAN on a slab, with HSE06 for the band edges that are marked so", "program": "dft", "known_error": "In our tests on ten faces, ionisation energies were on average 0.4 eV off in HSE06 and 0.8 in r²SCAN, and up to 1.1 and 1.7 too low (MgO), and seven faces' affinities 0.3 and 0.4 eV off on average, and up to 0.9 and 1.2; the surface energy is untested."}, "notes": ["The band edges are the crystal's own, and leave out the face's states in the gap.", "The cut parts a slightly buckled plane of atoms, and a face that ends in the whole plane can have very different values.", "The cut breaks 7.7 Y–As (3.00 to 3.06 Å) and 7.7 Y–P (3.02 Å) bonds per nm², for the two new faces together.", "The slab is bare and stoichiometric. A learned potential (PET-OMat) chose its cut and starting positions, from which r²SCAN relaxed it, with its middle held. A reconstruction may have been missed."], "caution": "Some of these results are doubtful; see the notes after them.", "values": {"surface_energy_J_per_m2": 0.79, "ionisation_energy_eV": 5.03, "electron_affinity_eV": 4.59, "ionisation_energy_hse06_eV": 5.32, "electron_affinity_hse06_eV": 4.53, "gap_at_face_eV": 0.11, "filled_surface_states_above_valence_top_eV": 0.33, "tensile_surface_stress_averaged_over_directions_N_per_m": -1.4, "outer_atoms_move_out_from_slab_middle_A": {"Y": -1.7}}, "structure": {"cell": {"a": 5.004, "b": 9.553, "c": 5.418, "beta": 101.84}, "sites": [["Y", "2e", 0.014, 0.25, 0.1562], ["As", "2e", 0.7368, 0.25, 0.6109], ["P", "4f", 0.2887, 0.0255, 0.9042], ["P", "4f", 0.3827, 0.0886, 0.5481]], "relaxed_in": "r²SCAN", "starting_structure": "a calculated one, made by putting other elements into a structure from the Materials Project or the Crystallography Open Database and relaxing it with the learned potential PET-OMat", "slab": {"atoms": 60, "thickness_A": 24.5, "surface_cell": {"a": 5.42, "b": 9.55, "gamma": 90.0}}}, "ground_state": {"method": "r²SCAN", "program": "dft", "energy_above_hull_meV_per_atom": 15, "magnetic_order": "none"}, "notes_on_the_results": {"notes": ["Relaxing moves Y atoms by up to 1.8 Å, so the values are of a face that has rearranged, and may no longer end as it was cut.", "The remaining notes are on the crystal's structure and ground state.", "In r²SCAN, a gap as narrow as this crystal's is often half the real one, or less."]}, "run_times": {"this_property": ["The learned potential PET-OMat, first guess at the structure, which DFT may not use (12 atoms): 8 s on 4 vCPUs (Intel Xeon).", "The learned potential PET-OMat, screening and relaxations of candidate slabs, 4 runs (at most 128 atoms): from 75 s (1 face) to 4.4 min (14 faces) on 16 vCPUs, summing to 9.0 min.", "r²SCAN relaxation in a fixed cell (36 atoms, 12 k-points, cell with vacuum, 5 steps): 1.8 min on 4 vCPUs (Intel Xeon Platinum 8488C).", "r²SCAN relaxation in a fixed cell, 7 runs (cell with vacuum): from 36 s (24 atoms, 25 k-points, 7 steps) to 3.5 min (72 atoms, 15 k-points, 11 steps) on 16 vCPUs (Intel Xeon), summing to 8.3 min.", "r²SCAN single point, 7 runs: from 15 s (24 atoms, 12 k-points, cell with vacuum) to 59 s (36 atoms, 15 k-points, cell with vacuum) on 4 vCPUs (Intel Xeon), summing to 3.2 min.", "r²SCAN single point, 12 runs: from 10 s (12 atoms, 770 k-points) to 2.4 min (36 atoms, 110 k-points, cell with vacuum) on 16 vCPUs, summing to 7.7 min.", "r²SCAN single point with band energies, 4 runs (cell with vacuum): from 58 s (36 atoms, 36 k-points, bands at 38 k-points) to 2.7 min (72 atoms, 18 k-points, bands at 22 k-points) on 16 vCPUs (Intel Xeon), summing to 6.3 min.", "r²SCAN single point with band energies, 2 runs (12 atoms, bands at 1 k-point): 14 s (64 k-points) and 18 s (90 k-points) on 4 vCPUs (Intel Xeon).", "HSE06 single point with band energies (12 atoms, 64 k-points, bands at 4 k-points): 32 s on 16 vCPUs (Intel Xeon).", "HSE06 single point, 4 runs (cell with vacuum): from 42 s (24 atoms, 12 k-points) to 77 s (48 atoms, 6 k-points) on 16 vCPUs, summing to 4.2 min.", "Together these used 10 vCPU-hours.", "These runs were for 4 cuts of its faces together."]}}